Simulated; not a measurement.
{"formula": "RbAg2Be2F7", "space_group": "R32", "property": "effective masses", "method": {"name": "r²SCAN without spin–orbit coupling or phonons, as the bare bands' conductivity masses, averaged over each edge's carriers at 300 K", "program": "The DFT code and BoltzTraP2 26.3.1", "known_error": "We have no test on bands as narrow as its holes', whose masses depend strongly on the functional, and whose real carriers often hop as small polarons, while in our tests the electrons' masses of 12 semiconductors were 8% off HSE06's."}, "notes": ["A carrier's mass is the harmonic mean over directions.", "The distance to the next band is the least at one k-point, among the states within 0.1 eV of the edge.", "Values are capped at 50 mₑ. A heavier mass is only rough, and the interpolation's noise can make it far too light.", "Coordinates of k are in the reciprocal axes of the conventional cell.", "The remaining notes are on the crystal's structure and ground state.", "r²SCAN puts Cu's and Ag's filled d levels too high, so such a compound's gap is typically 1 to 2 eV too narrow, and can close."], "structure": {"cell": {"a": 5.063, "c": 24.039}, "sites": [["Rb", "3a", 0, 0, 0], ["Ag", "6c", 0, 0, 0.1747], ["Be", "6c", 0, 0, 0.4344], ["F", "3b", 0, 0, 0.5], ["F", "18f", 0.0055, 0.2979, 0.4208]], "relaxed_in": "r²SCAN", "starting_structure": "a calculated one from the Alexandria database"}, "values": {"electron_mass_mₑ": 0.92, "electron_masses_by_direction_mₑ": {"in the ab plane": 0.75, "along c": 1.7}, "electron_density_of_states_mass_mₑ": 0.95, "effective_density_of_conduction_states_at_300_K_per_cm3": 2.3e+19, "conduction_bottom_at": "Γ", "distance_to_the_next_conduction_band_eV": 3.91, "hole_mass_mₑ": 31, "hole_masses_by_direction_mₑ": {"in the ab plane": 22, "along c": "over 50"}, "hole_density_of_states_mass_mₑ": 31, "effective_density_of_valence_states_at_300_K_per_cm3": 4.3e+21, "valence_top_at": "zone-boundary point k = (0, 0.5, 1)", "distance_to_the_next_valence_band_eV": 0.0}, "ground_state": {"method": "r²SCAN", "program": "dft", "energy_above_hull_meV_per_atom": 61, "magnetic_order": "none"}, "notes_on_the_results": {"notes": ["Holes, whose edge lies at the zone-boundary point k = (0, 0.5, 1): 22.2 mₑ in the ab plane and 120 along c, with a harmonic mean of 30.5. Their density-of-states mass, with all bands and valleys, is 30.9 mₑ. At the edge's own wavevector, the next band lies 0.05 eV lower. Among the states within 0.1 eV of the edge, that vertical distance falls to zero."]}, "run_times": {"this_property": ["r²SCAN single point with band energies, 2 runs (12 atoms, 64 k-points): 11 s (bands at 44 k-points) and 15 s (bands at 40 k-points) on 4 vCPUs (Intel Xeon).", "r²SCAN single point with band energies, 3 runs (12 atoms, 64 k-points): from 8 s (bands at 141 k-points) to 16 s (bands at 320 k-points) on 16 vCPUs, summing to 39 s.", "BoltzTraP2, band interpolation and Boltzmann transport (12 atoms, 8 bands, 185 irreducible k-points): 11 s on 4 vCPUs (Intel Xeon).", "Together these used 13 vCPU-minutes."]}}